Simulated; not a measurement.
{"formula": "Ca3Si2O6(OH)2·2H2O", "space_group": "Cc", "property": "orbital make-up of the electronic states", "method": {"name": "r²SCAN, with Löwdin's projections of the states", "program": "our DFT code", "known_error": "In our tests on 61 crystals, our DFT code and VASP agreed within 0.05 eV on a centre and 1 point on a share nine times in ten, but another choice of orbitals often changes a share by 10 to 60% of itself, and typically moves a centre by 0.1 eV, or by 0.3 for an early metal's d and 0.7 for a metal's p."}, "notes": ["Our DFT code projects the states on free atoms' orbitals, made orthogonal by Löwdin's method, and our own script averages over energy, so counts and shares are approximate.", "A shell's centre is the mean energy of the middle 80% of its filled states, over all its element's atoms, and its marks are the means around their 10% and 90% points. Its count includes its share of the bonds, so a formally empty shell has one too.", "What a shell has below the lowest energy that is counted, as in the 2s bands of N, O and F, is left out, so its count can be short.", "Energies are from the valence-band top, and states are counted down to −12 eV. A shell may have gaps between its marks, so its centre is a mean and needn't be a level. Weight in a distant band can pull a mark far out, and the centre too.", "The shares of the highest filled and the lowest empty state are means over any states that are degenerate with them. Those within 0.3 eV can differ, since a flatter band nearby can outweigh that state.", "The empty d shell of Ca is projected on for the shares, and not for the counts.", "The d shell of Ca is wide enough to take in part of the neighbours' states, so its weight in the filled states can be too high.", "The remaining notes are on the crystal's structure and ground state.", "The gap in r²SCAN is typically 20 to 30% too narrow, by our tests."], "caution": "Some of these results are doubtful; see the notes after them.", "values": {"filled_shells": {"H 1s": {"electrons_per_atom": 0.4, "centre_eV": -6.72, "lower_mark_eV": -7.4, "upper_mark_eV": -4.1}, "Si 3p": {"electrons_per_atom": 0.9, "centre_eV": -3.51, "lower_mark_eV": -6.0, "upper_mark_eV": -1.8}, "O 2p": {"electrons_per_atom": 5.2, "centre_eV": -2.44, "lower_mark_eV": -6.1, "upper_mark_eV": -0.5}}, "shares_within_0.3_eV_of_the_valence_band_top_percent": {"O 2p": 96, "Ca 3d": 2, "the rest": 1}, "shares_within_0.3_eV_of_the_conduction_band_bottom_percent": {"H 1s": 13, "Ca 3d": 4, "O 2p": 3, "Si 3p": 1, "the rest": 79}, "shares_of_the_highest_filled_state_percent": {"O 2p": 97, "Ca 3d": 1, "the rest": 1}, "shares_of_the_lowest_empty_state_percent": {"H 1s": 12, "Ca 3d": 3, "O 2p": 1, "Si 3p": 1, "the rest": 82}}, "structure": {"cell": {"a": 16.212, "b": 5.627, "c": 11.612, "beta": 126.37}, "sites": [["Ca", "4a", 0, 0.2004, 0], ["Ca", "4a", 0.1187, 0.2195, 0.8212], ["Ca", "4a", 0.1836, 0.2878, 0.5786], ["H", "4a", 0.2979, 0.3002, 0.1577], ["H", "4a", 0.3233, 0.1554, 0.5223], ["H", "4a", 0.3267, 0.3665, 0.054], ["H", "4a", 0.3496, 0.0225, 0.7887], ["H", "4a", 0.4063, 0.262, 0.9522], ["H", "4a", 0.4375, 0.112, 0.0852], ["Si", "4a", 0.2222, 0.2314, 0.2888], ["Si", "4a", 0.4738, 0.1974, 0.7893], ["O", "4a", 0.0345, 0.0597, 0.3691], ["O", "4a", 0.0439, 0.4772, 0.8938], ["O", "4a", 0.1499, 0.0151, 0.1834], ["O", "4a", 0.1623, 0.4801, 0.2268], ["O", "4a", 0.2459, 0.1555, 0.4454], ["O", "4a", 0.2678, 0.3591, 0.0575], ["O", "4a", 0.3308, 0.2315, 0.3107], ["O", "4a", 0.3644, 0.1945, 0.7764], ["O", "4a", 0.4368, 0.2813, 0.0546], ["O", "4a", 0.4414, 0.159, 0.6293]], "relaxed_in": "r²SCAN", "starting_structure": "a calculated one from the Materials Project"}, "ground_state": {"method": "r²SCAN", "program": "our DFT code", "energy_above_hull_meV_per_atom": 0, "magnetic_order": "none"}, "notes_on_the_results": {"notes": ["The rest of the states lies in shells that aren't named, such as most elements' outer s, or in no orbital, as between the atoms. At the conduction-band bottom it is so large that the named shells are a poor description. Most metals' empty p shells aren't projected on, so their neighbours' counts and shares take in part of that weight."]}, "run_times": {"this_property": ["Our DFT code, r²SCAN single point with density of states, 2 runs (42 atoms, 5×5×5 k-mesh, 11×11×11 k-mesh for the density of states): 6.3 to 9.1 min each on 16 vCPUs (AMD EPYC).", "Of these, the runs added for the analysis of the shells (methods run: r²SCAN) used 1.7 vCPU-hours.", "Of these, the runs added for the analysis of the band edges (methods run: r²SCAN) used 2.4 vCPU-hours.", "A calculation may also rest on runs that weren't added for it."]}}